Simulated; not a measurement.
{"material": "amorphous SiO₂/largely crystalline HfO₂ with an oxide layer of 75% La and 25% Nb", "family": "dipole layers between amorphous silica and largely crystalline hafnia", "design": {"dopant": "Nb", "codopant": "La", "share": 75}, "added_cations_1e14_per_cm2": {"La": 5.44, "Nb": 1.81}, "method": "Learned potentials made this structure. NEP89 quenched the two films, and PET-MAD relaxed them, and then, with every mass set to 25 u, melted the middle of the stack at 5000 K, held it at 3200 K for 4.5 ps, cooled it to 1400 K in 9 ps and then to 100 K, and relaxed it. r²SCAN at 500 eV (PAW, Γ point, dipole correction) then relaxed it for up to 12 steps, towards 0.12 eV/Å. Atoms tagged 0 stayed where the potentials put them, and those tagged 2 moved as one body. The undoped stacks' and crystalline oxides' values were calculated beforehand in the DFT code, with the same PAW files. A threshold shift is the vacuum step of a blank, which is the same stack with a layer of HfO₂, less this stack's.", "check_against_measurements": "This method missed its check: for six elements, differences between mean shifts were 0.32 V off, where 0.25 was allowed and predicting no change gives 0.44. That supports a large change's direction, and not its size. The other quantities are unchecked. No measured shift was compared for Nb.", "limits": "There is no silicon channel, gate metal or fixed charge, and the layer was put at the interface by hand. The potentials have no explicit long-range electrostatics. PET-MAD's energies favour large dipoles more than r²SCAN's do, so it probably exaggerates differences between layers. The slab's free faces can set its gap. The melt's height is fixed by an assumed volume for each oxide, which the added thickness mostly repeats.", "note": "This is one small glass. Its step scatters from glass to glass by 0.6 to 1.2 V, depending on the layer, so only the mean of many is a prediction. A state's shares are as the DFT code divides it among the atoms, and another division would give other shares.", "zero_of_the_shifts": "The blank only adds HfO₂ to HfO₂, which should shift nothing, yet its vacuum step lies 0.26 ± 0.05 V from that of the stack with no layer, for an unknown cause. So the zero of these shifts is unsure by about that much, and those from the blank were mostly more negative than the measured ones.", "threshold_shift_of_all_cells_V": {"mean": -0.548, "standard_error": 0.065, "cells": 128, "mean_from_the_stack_with_no_layer": -0.283}, "r2SCAN": {"vacuum_step_hafnia_less_silica_eV": -1.476, "slab_gap_eV": 2.948, "highest_filled_state_shares": {"O": 0.92, "Si": 0.08, "Hf": 0.0, "La": 0.0, "Nb": 0.0}, "lowest_empty_state_shares": {"O": 0.31, "Si": 0.0, "Hf": 0.05, "La": 0.02, "Nb": 0.62}, "threshold_shift_V": 0.68, "largest_force_left_eV_per_angstrom": 0.115, "dopants": {"La": {"effective_coordination_number": 5.36, "oxygen_bond_angstrom": 2.418, "share_of_its_oxygens_on_Si": 0.41, "share_of_its_oxygens_on_Hf": 0.52}, "Nb": {"effective_coordination_number": 4.8, "oxygen_bond_angstrom": 1.953, "share_of_its_oxygens_on_Si": 0.0, "share_of_its_oxygens_on_Hf": 0.6}}, "Si_O_Si_bridges": 41, "oxygens_on_one_Si": 13, "O_O_bonds": 0}, "structure_from_the_learned_potentials": {"cell_angstrom": [10.5, 10.5, 29.0], "elements": "O Si O O Si O O O Si O O O Si Si O O Si O O Si Si Si O O O O O O O Si Si O O Si O Si Si O Si O O O O O O O Si O O Si O Si O Si O Si O O O Si O O O Si O O Si Si O O O O O O Hf O O Hf O Hf O Hf O O Hf O O O O O O Hf O O Hf Hf O O Hf O Hf O O O O O O Hf Hf Hf O Hf O Hf Hf O Hf O O O O Hf O O O Hf Hf O O Hf O O O Hf O O Hf O O O Hf O O O La O La O O O La La Nb O O La O O O O O O La O O Nb", "tags": "1110100111100111100000000110110111001101000010001111101001101001000010112221222212112121221121211111221121111122211211221122122112221211122212211111111111111111111111", "positions_angstrom": [[0.214, 5.659, 16.508], [8.966, 10.042, 16.659], [6.01, 6.197, 8.882], [5.727, 4.44, 7.089], [2.302, 9.416, 12.574], [9.86, 3.636, 5.69], [4.069, 10.345, 7.428], [9.094, 9.202, 10.474], [10.151, 3.198, 13.888], [6.82, 3.782, 9.404], [7.039, 6.034, 16.663], [3.89, 1.062, 5.086], [5.192, 7.603, 5.874], [5.978, 0.942, 10.955], [0.862, 4.7, 9.845], [3.225, 5.74, 8.873], [1.616, 5.981, 9.096], [2.062, 2.992, 5.438], [9.553, 6.292, 5.848], [6.739, 4.906, 8.247], [4.602, 10.347, 5.883], [10.162, 10.208, 6.316], [0.714, 2.523, 7.626], [4.682, 3.587, 5.002], [3.867, 2.398, 7.344], [8.692, 7.537, 18.299], [2.617, 2.139, 11.734], [0.279, 1.008, 5.518], [8.862, 2.214, 8.804], [8.782, 8.916, 9.026], [3.622, 2.554, 5.725], [1.532, 7.142, 10.254], [5.358, 1.503, 12.344], [5.051, 8.44, 11.285], [6.201, 0.14, 6.051], [4.479, 6.776, 8.717], [1.409, 6.8, 11.871], [0.519, 1.554, 10.082], [4.22, 1.172, 8.37], [2.906, 1.069, 9.302], [7.399, 4.626, 5.114], [4.439, 8.884, 5.176], [8.222, 4.952, 7.561], [5.248, 6.187, 5.079], [5.444, 1.285, 9.418], [1.017, 6.368, 7.555], [5.783, 4.693, 5.497], [9.318, 7.638, 8.183], [2.684, 6.022, 12.498], [10.44, 4.492, 11.224], [1.869, 10.179, 11.245], [2.013, 1.174, 10.627], [10.207, 0.633, 16.549], [8.778, 4.847, 6.014], [5.924, 9.804, 11.051], [7.301, 9.563, 6.553], [8.658, 9.953, 5.775], [8.968, 3.986, 10.78], [6.958, 7.933, 20.116], [10.303, 7.266, 6.939], [7.446, 1.717, 10.963], [10.142, 0.188, 7.87], [4.367, 7.405, 7.244], [8.034, 2.905, 10.011], [7.586, 9.566, 8.156], [0.325, 8.695, 6.285], [10.347, 1.604, 8.637], [0.586, 2.57, 6.01], [10.499, 5.961, 11.969], [6.732, 8.081, 6.151], [1.269, 8.16, 12.796], [4.425, 7.942, 9.857], [8.739, 9.435, 21.984], [5.24, 6.712, 22.183], [1.741, 8.187, 23.569], [7.414, 10.445, 16.384], [3.482, 1.791, 23.993], [10.486, 0.35, 22.463], [5.233, 4.183, 21.986], [10.487, 5.599, 22.47], [10.485, 2.746, 20.144], [5.242, 8.186, 23.573], [3.507, 5.265, 20.356], [3.344, 5.166, 16.089], [6.988, 0.348, 22.47], [3.809, 8.789, 12.359], [6.986, 1.788, 23.998], [8.741, 2.254, 18.39], [10.49, 9.482, 23.936], [1.738, 6.712, 22.181], [10.493, 7.964, 20.106], [8.694, 3.763, 19.904], [1.736, 1.463, 22.177], [5.252, 3.804, 14.498], [8.734, 2.935, 23.574], [1.719, 9.128, 19.819], [5.3, 5.101, 18.2], [1.73, 5.182, 18.388], [6.848, 1.484, 18.333], [3.63, 8.722, 16.308], [1.734, 2.934, 23.57], [6.993, 9.482, 23.946], [3.404, 2.54, 16.458], [6.696, 2.57, 16.524], [3.489, 7.042, 23.993], [5.113, 0.366, 15.029], [0.98, 3.204, 14.899], [5.131, 3.993, 19.928], [10.47, 1.259, 18.648], [10.477, 6.424, 18.585], [10.486, 1.788, 23.994], [3.488, 5.599, 22.468], [8.739, 6.713, 22.182], [3.399, 1.384, 18.563], [1.693, 3.934, 19.958], [8.737, 1.465, 22.181], [1.697, 4.088, 16.536], [1.388, 7.912, 18.038], [3.492, 9.485, 23.944], [10.491, 7.04, 23.997], [0.016, 5.304, 20.332], [8.702, 8.958, 19.95], [5.245, 9.433, 21.988], [5.238, 1.461, 22.184], [6.896, 5.321, 20.234], [8.741, 8.186, 23.571], [6.987, 5.598, 22.471], [6.9, 2.774, 19.989], [9.289, 1.836, 13.937], [3.487, 0.349, 22.467], [6.977, 4.231, 23.947], [1.744, 9.434, 21.983], [3.531, 0.143, 20.246], [5.234, 2.936, 23.572], [8.974, 10.11, 18.324], [0.047, 0.045, 20.301], [5.313, 9.225, 19.778], [8.728, 4.185, 21.989], [6.991, 7.038, 23.998], [1.734, 4.183, 21.987], [5.03, 3.746, 16.495], [10.479, 4.23, 23.944], [3.483, 4.234, 23.944], [5.088, 2.574, 18.378], [3.54, 6.79, 17.938], [6.979, 0.044, 20.121], [4.548, 6.376, 13.705], [3.521, 8.166, 19.82], [5.122, 0.057, 18.098], [5.979, 8.073, 15.01], [1.394, 9.474, 15.992], [3.478, 1.99, 13.734], [5.402, 9.398, 16.089], [5.705, 7.966, 18.021], [2.277, 10.315, 13.922], [7.092, 1.958, 14.281], [9.543, 8.736, 15.901], [1.794, 0.036, 18.249], [0.343, 3.474, 12.416], [9.083, 4.37, 14.299], [1.506, 2.631, 18.128], [5.757, 7.224, 12.066], [8.861, 6.33, 15.345], [8.738, 5.108, 18.453], [3.344, 2.746, 20.042], [7.064, 6.442, 18.495]]}, "structure_after_r2SCAN": {"cell_angstrom": [10.5, 10.5, 29.0], "elements": "O Si O O Si O O O Si O O O Si Si O O Si O O Si Si Si O O O O O O O Si Si O O Si O Si Si O Si O O O O O O O Si O O Si O Si O Si O Si O O O Si O O O Si O O Si Si O O O O O O Hf O O Hf O Hf O Hf O O Hf O O O O O O Hf O O Hf Hf O O Hf O Hf O O O O O O Hf Hf Hf O Hf O Hf Hf O Hf O O O O Hf O O O Hf Hf O O Hf O O O Hf O O Hf O O O Hf O O O La O La O O O La La Nb O O La O O O O O O La O O Nb", "tags": "1110100111100111100000000110110111001101000010001111101001101001000010112221222212112121221121211111221121111122211211221122122112221211122212211111111111111111111111", "positions_angstrom": [[0.31, 5.734, 16.005], [9.042, 10.042, 16.189], [6.009, 6.196, 8.884], [5.727, 4.44, 7.089], [2.406, 9.393, 12.424], [9.86, 3.636, 5.69], [4.069, 10.345, 7.428], [9.031, 9.156, 10.505], [10.193, 3.048, 13.615], [6.788, 3.767, 9.386], [7.116, 5.99, 16.186], [3.89, 1.062, 5.086], [5.192, 7.603, 5.874], [6.052, 0.928, 10.833], [0.828, 4.744, 9.77], [3.232, 5.74, 8.884], [1.627, 6.005, 9.068], [2.062, 2.992, 5.438], [9.553, 6.292, 5.848], [6.739, 4.906, 8.247], [4.602, 10.347, 5.883], [10.162, 10.208, 6.316], [0.714, 2.523, 7.626], [4.682, 3.587, 5.002], [3.867, 2.398, 7.344], [8.769, 7.548, 17.844], [2.574, 2.101, 11.652], [0.279, 1.008, 5.518], [8.881, 2.267, 8.761], [8.745, 8.88, 9.048], [3.622, 2.554, 5.725], [1.519, 7.164, 10.221], [5.392, 1.522, 12.166], [5.138, 8.443, 11.166], [6.201, 0.14, 6.051], [4.479, 6.776, 8.717], [1.455, 6.779, 11.826], [0.486, 1.495, 10.078], [4.22, 1.172, 8.37], [2.906, 1.079, 9.267], [7.399, 4.626, 5.114], [4.439, 8.884, 5.176], [8.222, 4.952, 7.561], [5.248, 6.187, 5.079], [5.502, 1.284, 9.327], [1.017, 6.368, 7.555], [5.783, 4.693, 5.497], [9.318, 7.638, 8.183], [2.716, 5.957, 12.375], [10.416, 4.545, 11.129], [1.908, 10.086, 11.085], [1.991, 1.122, 10.57], [10.313, 0.59, 16.084], [8.778, 4.847, 6.014], [6.015, 9.799, 10.937], [7.301, 9.563, 6.553], [8.658, 9.953, 5.775], [8.915, 4.094, 10.716], [7.04, 7.953, 19.656], [10.303, 7.266, 6.939], [7.516, 1.72, 10.904], [10.142, 0.188, 7.87], [4.367, 7.405, 7.244], [8.048, 2.945, 9.963], [7.586, 9.566, 8.156], [0.325, 8.695, 6.285], [10.347, 1.604, 8.637], [0.586, 2.57, 6.01], [10.511, 5.977, 11.969], [6.732, 8.081, 6.151], [1.384, 8.142, 12.764], [4.417, 8.002, 9.774], [8.835, 9.474, 21.491], [5.336, 6.751, 21.69], [1.837, 8.225, 23.076], [7.501, 10.489, 15.952], [3.578, 1.829, 23.5], [10.583, 0.389, 21.97], [5.329, 4.222, 21.493], [10.583, 5.638, 21.976], [10.586, 2.755, 19.668], [5.338, 8.224, 23.08], [3.605, 5.304, 19.861], [3.46, 5.228, 15.658], [7.084, 0.387, 21.977], [3.907, 8.768, 12.247], [7.082, 1.827, 23.505], [8.843, 2.26, 17.921], [10.586, 9.52, 23.443], [1.834, 6.75, 21.688], [10.575, 7.983, 19.638], [8.803, 3.772, 19.416], [1.832, 1.501, 21.684], [5.4, 3.913, 14.124], [8.83, 2.974, 23.081], [1.802, 9.162, 19.344], [5.409, 5.129, 17.768], [1.793, 5.203, 17.917], [6.953, 1.486, 17.874], [3.744, 8.557, 15.788], [1.83, 2.973, 23.077], [7.089, 9.52, 23.453], [3.528, 2.642, 16.051], [6.818, 2.615, 16.114], [3.585, 7.081, 23.5], [5.159, 0.371, 14.712], [1.01, 3.132, 14.611], [5.223, 3.993, 19.464], [10.573, 1.266, 18.142], [10.553, 6.452, 18.108], [10.582, 1.826, 23.501], [3.584, 5.638, 21.975], [8.835, 6.751, 21.689], [3.496, 1.41, 18.089], [1.768, 3.941, 19.478], [8.833, 1.504, 21.687], [1.803, 4.154, 16.103], [1.49, 7.918, 17.608], [3.588, 9.523, 23.451], [10.587, 7.078, 23.504], [0.099, 5.326, 19.847], [8.783, 8.967, 19.476], [5.341, 9.471, 21.495], [5.334, 1.5, 21.691], [7.004, 5.355, 19.751], [8.837, 8.224, 23.077], [7.083, 5.636, 21.978], [7.009, 2.805, 19.523], [9.422, 1.645, 13.568], [3.583, 0.387, 21.974], [7.073, 4.269, 23.454], [1.84, 9.472, 21.49], [3.622, 0.196, 19.782], [5.33, 2.975, 23.079], [9.071, 10.106, 17.855], [0.155, 0.076, 19.812], [5.412, 9.246, 19.31], [8.824, 4.223, 21.496], [7.088, 7.077, 23.505], [1.83, 4.222, 21.494], [5.196, 3.815, 16.096], [10.576, 4.269, 23.45], [3.579, 4.272, 23.451], [5.197, 2.572, 17.939], [3.635, 6.785, 17.558], [7.079, 0.069, 19.651], [4.67, 6.318, 13.511], [3.619, 8.226, 19.369], [5.201, 0.056, 17.637], [6.205, 8.114, 14.59], [1.427, 9.316, 15.576], [3.56, 1.996, 13.58], [5.488, 9.352, 15.681], [5.821, 7.985, 17.55], [2.372, 10.358, 13.71], [7.235, 1.96, 13.9], [9.558, 8.699, 15.454], [1.912, 0.038, 17.76], [0.381, 3.443, 12.184], [9.023, 4.134, 14.013], [1.601, 2.65, 17.659], [5.864, 7.193, 11.842], [8.93, 6.285, 14.782], [8.84, 5.116, 17.959], [3.431, 2.783, 19.566], [7.173, 6.442, 18.016]]}, "run_times": ["melt and quench of 2 cells with the learned potential PET-MAD, 64 runs (166 atoms): 2,450 to 6,468 s each on 4 vCPUs (AMD EPYC, Intel Xeon).", "r²SCAN relaxation, 128 runs (166 atoms): 124 to 1,191 s each on 16 vCPUs (AMD EPYC, Intel Xeon).", "HSE06 single point, 4 runs (166 atoms): 526 to 824 s each on 16 vCPUs (AMD EPYC, Intel Xeon)."]}